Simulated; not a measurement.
{"formula": "CaMgSi2O6", "space_group": "C2/c", "property": "elastic stiffness", "method": {"name": "r²SCAN, from the stresses under strains of about 1% with the atoms relaxed, at 0 K", "program": "dft", "known_error": "In our tests of r²SCAN on semiconductors and insulators without moments, the bulk modulus was typically 6% from the measured one (167 crystals), and the shear modulus 4%, mostly too high (57)."}, "notes": ["The constants are the independent ones, in Voigt's notation, with x along a and y in the plane of a and b.", "The first three moduli are a polycrystal's, as Hill's means of Reuss's and Voigt's bounds, and they give the sound speeds and the Debye temperature. The hydrostatic bulk modulus is a single crystal's, in the limit of zero pressure. The minimum conductivity is Cahill's estimate of what vibrations alone would carry in the same solid fully disordered, at high temperature, and isn't the crystal's.", "An elastically stable crystal can still have unstable vibrations.", "The remaining notes are on the crystal's structure and ground state.", "A crystal with this formula and space group has been made, but this one began from another, predicted structure, and needn't have the same arrangement of atoms.", "The gap in r²SCAN is typically 20 to 30% too narrow, by our tests."], "caution": "Some of these results are doubtful; see the notes after them.", "values": {"bulk_modulus_GPa": 87.7, "shear_modulus_GPa": 44.3, "young_modulus_GPa": 114, "poisson_ratio": 0.28, "elastically_stable": true, "elastic_constants_GPa": {"C11": 96.9, "C12": 75.2, "C13": 51.3, "C22": 126, "C23": 76.7, "C33": 290, "C44": 67.0, "C55": 42.5, "C66": 61.9, "C15": 28.5, "C25": 8.2, "C35": 13.6, "C46": 5.9}, "density_g_per_cm3": 2.88, "hydrostatic_bulk_modulus_GPa": 73.1, "bulk_modulus_bounds_GPa": [73.1, 102], "shear_modulus_bounds_GPa": [33.6, 55.0], "universal_anisotropy_index": 3.6, "bulk_over_shear_modulus": 1.98, "young_moduli_along_x_y_z_GPa": [38.8, 57.3, 242], "linear_compressibilities_along_x_y_z_per_TPa": [11.3, 0.71, 1.64], "longitudinal_sound_speed_km_per_s": 7.14, "transverse_sound_speed_km_per_s": 3.92, "mean_sound_speed_km_per_s": 4.37, "debye_temperature_K": 561, "minimum_lattice_thermal_conductivity_W_per_m_K": 1.5}, "measured": ["Measured: Debye temperature 662 K (298 K, from elastic constants).", "Measured: Poisson's ratio 0.26 (diopside, isotropic mean value for mineral).", "Measured: Poisson's ratio 0.26 (diopside).", "Measured: Young's modulus 160.3 GPa (diopside, isotropic mean value for mineral).", "Measured: Young's modulus 170 GPa (diopside, sintered bioceramic).", "Measured: bulk modulus 114 GPa (diopside, 298 K, isothermal).", "Measured: bulk modulus 113 GPa (clinopyroxene, elasticity measurement).", "Measured: bulk modulus 113 GPa (diopside, single crystal, isothermal, static compression).", "Measured: density 3.3 g/cm³ (diopside, specific gravity).", "Measured: density 3.3 g/cm³ (diopside, approximate value).", "Measured: longitudinal speed of sound 7.7 km/s (diopside).", "Measured: longitudinal speed of sound 7.8 km/s (diopside, mean value for mineral).", "Measured: longitudinal speed of sound 7700 m/s (diopside, 298 K, average over crystal directions).", "Measured: mean speed of sound 4.989 km/s (measured elastic constants).", "Measured: shear modulus 67 GPa (clinopyroxene, 298 K).", "Measured: shear modulus 67 GPa (Ca-pyroxene).", "Measured: transverse speed of sound 4390 m/s (diopside, isotropic average, natural mineral).", "Measured: transverse speed of sound 4390 m/s, or 4.39 km/s (diopside, isotropic average, natural mineral).", "Measured: transverse speed of sound 4.51 km/s (pyroxene (diopside))."], "structure": {"cell": {"a": 10.012, "b": 9.7, "c": 5.506, "beta": 110.85}, "sites": [["Ca", "4e", 0, 0.107, 0.25], ["Mg", "4e", 0, 0.7601, 0.25], ["Si", "8f", 0.1996, 0.417, 0.1986], ["O", "8f", 0.1142, 0.2751, 0.1115], ["O", "8f", 0.1272, 0.096, 0.6861], ["O", "8f", 0.1547, 0.4883, 0.4313]], "relaxed_in": "r²SCAN", "starting_structure": "a calculated one from the Open Quantum Materials Database"}, "ground_state": {"method": "r²SCAN", "program": "dft", "energy_above_hull_meV_per_atom": 80, "magnetic_order": "none"}, "notes_on_the_results": {"notes": ["The crystal is so anisotropic that its polycrystal's moduli are only a rough guide.", "The remaining notes are on the crystal's structure and ground state.", "The crystal's relaxation moved far from the starting structure.", "The crystal lies 80 meV per atom above another structure of this formula, a measured one (COD 1000007) in space group C2/c too but with its atoms arranged differently."]}, "run_times": {"this_property": ["r²SCAN relaxation in a fixed cell for the elastic constants, 9 runs (20 atoms, 75 k-points): from 7 s (1 step) to 19 s (6 steps) on 16 vCPUs (AMD EPYC), summing to 2.1 min."]}}